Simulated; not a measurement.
{"material": "amorphous SiO₂/largely crystalline HfO₂ with an oxide layer of 75% Po and 25% La", "family": "dipole layers between amorphous silica and largely crystalline hafnia", "design": {"dopant": "La", "codopant": "Po", "share": 75}, "added_cations_1e14_per_cm2": {"La": 1.81, "Po": 5.44}, "method": "Learned potentials made this structure. NEP89 quenched the two films, and PET-MAD relaxed them, and then, with every mass set to 25 u, melted the middle of the stack at 5000 K, held it at 3200 K for 4.5 ps, cooled it to 1400 K in 9 ps and then to 100 K, and relaxed it. r²SCAN at 500 eV (PAW, Γ point, dipole correction) then relaxed it for up to 12 steps, towards 0.12 eV/Å. Atoms tagged 0 stayed where the potentials put them, and those tagged 2 moved as one body. The undoped stacks' and crystalline oxides' values were calculated beforehand in the DFT code, with the same PAW files. A threshold shift is the vacuum step of a blank, which is the same stack with a layer of HfO₂, less this stack's.", "check_against_measurements": "This method missed its check: for six elements, differences between mean shifts were 0.32 V off, where 0.25 was allowed and predicting no change gives 0.44. That supports a large change's direction, and not its size. The other quantities are unchecked. No measured shift was compared for Po.", "limits": "There is no silicon channel, gate metal or fixed charge, and the layer was put at the interface by hand. The potentials have no explicit long-range electrostatics. PET-MAD's energies favour large dipoles more than r²SCAN's do, so it probably exaggerates differences between layers. The slab's free faces can set its gap. The melt's height is fixed by an assumed volume for each oxide, which the added thickness mostly repeats.", "note": "This is one small glass. Its step scatters from glass to glass by 0.6 to 1.2 V, depending on the layer, so only the mean of many is a prediction. A state's shares are as the DFT code divides it among the atoms, and another division would give other shares.", "zero_of_the_shifts": "The blank only adds HfO₂ to HfO₂, which should shift nothing, yet its vacuum step lies 0.26 ± 0.05 V from that of the stack with no layer, for an unknown cause. So the zero of these shifts is unsure by about that much, and those from the blank were mostly more negative than the measured ones.", "threshold_shift_of_all_cells_V": {"mean": -0.697, "standard_error": 0.066, "cells": 127, "mean_from_the_stack_with_no_layer": -0.438}, "r2SCAN": {"vacuum_step_hafnia_less_silica_eV": -1.07, "slab_gap_eV": 3.068, "highest_filled_state_shares": {"Si": 0.0, "O": 0.95, "Hf": 0.04, "Po": 0.01, "La": 0.0}, "lowest_empty_state_shares": {"Si": 0.0, "O": 0.47, "Hf": 0.07, "Po": 0.45, "La": 0.0}, "threshold_shift_V": -0.556, "largest_force_left_eV_per_angstrom": 0.237, "dopants": {"La": {"effective_coordination_number": 6.62, "oxygen_bond_angstrom": 2.503, "share_of_its_oxygens_on_Si": 0.31, "share_of_its_oxygens_on_Hf": 0.77}, "Po": {"effective_coordination_number": 4.06, "oxygen_bond_angstrom": 2.113, "share_of_its_oxygens_on_Si": 0.41, "share_of_its_oxygens_on_Hf": 0.55}}, "Si_O_Si_bridges": 41, "oxygens_on_one_Si": 14, "O_O_bonds": 0}, "structure_from_the_learned_potentials": {"cell_angstrom": [10.5, 10.5, 30.0], "elements": "Si Si O O Si O O Si O Si Si Si O O O O Si Si O O O O Si O O O O O Si O Si O O O O O Si O Si O Si O O O O O O O O O Si O Si Si Si Si O Si O O O O O Si Si O O O O O O Si O O O O O O Hf O O O O O Hf O O Hf O Hf O O Hf O O O Hf Hf O Hf Hf O O Hf O O O O Hf Hf O Hf Hf Hf O O O O Hf O O O O O O O Hf O Hf Hf O O Hf O O O O Hf Hf Hf O Hf O O O O O O O O O O Po Po Po Po Po O O Po O O La La O O O", "tags": "10011110111001011101001010100101101010011100011111101000111000010011101011221221211222222111112112122221121222212121111222111111212221212121112211111111111111111111111", "positions_angstrom": [[7.11, 8.272, 14.889], [10.06, 7.42, 6.542], [2.42, 7.739, 7.68], [3.823, 8.033, 9.982], [9.924, 2.302, 13.947], [10.323, 3.438, 9.179], [5.238, 3.436, 12.197], [6.4, 3.985, 7.088], [7.01, 0.207, 11.358], [1.67, 0.979, 12.456], [8.676, 2.564, 16.633], [7.18, 6.887, 6.235], [9.618, 8.591, 7.593], [3.084, 0.795, 13.196], [2.889, 2.609, 8.604], [0.677, 9.428, 10.113], [8.62, 4.623, 12.32], [8.669, 3.584, 9.393], [6.654, 5.325, 6.145], [9.613, 5.795, 12.73], [2.307, 5.9, 5.884], [6.117, 7.909, 5.505], [4.287, 4.666, 11.734], [0.992, 3.598, 7.078], [4.139, 4.3, 10.193], [8.722, 7.001, 5.676], [0.798, 7.581, 12.018], [6.251, 1.048, 8.652], [8.091, 9.01, 7.958], [2.941, 4.559, 12.631], [3.432, 8.661, 8.53], [1.928, 1.057, 10.841], [0.878, 2.2, 13.175], [0.709, 1.144, 8.525], [8.248, 2.04, 9.805], [4.889, 4.062, 7.657], [0.16, 6.847, 13.36], [2.571, 5.163, 8.359], [4.986, 8.916, 6.13], [0.706, 10.126, 12.669], [1.552, 0.157, 9.507], [9.007, 8.921, 11.627], [0.806, 8.001, 5.637], [0.138, 6.085, 7.302], [6.625, 2.439, 6.507], [1.271, 3.065, 18.172], [5.587, 0.493, 14.459], [7.804, 6.888, 15.438], [9.076, 3.147, 12.848], [8.437, 4.525, 10.707], [4.818, 7.771, 11.256], [2.778, 10.134, 8.523], [0.127, 8.985, 11.583], [1.266, 2.675, 8.413], [3.678, 4.028, 8.724], [6.469, 0.862, 7.027], [4.797, 6.224, 11.757], [7.399, 9.139, 11.797], [7.253, 4.848, 13.178], [7.447, 4.266, 8.287], [7.717, 10.283, 6.971], [4.834, 8.659, 7.736], [3.55, 8.438, 5.443], [7.36, 0.694, 9.818], [1.484, 5.181, 7.133], [7.299, 7.582, 7.721], [8.989, 1.087, 17.2], [8.046, 9.764, 9.371], [1.808, 9.04, 15.294], [5.354, 0.035, 6.102], [9.995, 8.084, 14.157], [2.321, 7.546, 6.065], [9.256, 0.857, 14.125], [7.12, 2.602, 16.173], [3.647, 4.321, 24.506], [6.092, 7.815, 24.554], [8.437, 9.698, 19.111], [6.412, 6.063, 22.741], [7.529, 0.815, 23.021], [2.424, 7.837, 20.914], [3.691, 6.06, 22.545], [2.578, 3.734, 15.909], [10.261, 3.918, 20.124], [8.946, 9.563, 22.545], [7.529, 4.314, 23.028], [8.9, 7.816, 24.502], [3.646, 0.816, 24.497], [2.28, 7.812, 23.023], [6.087, 0.811, 24.546], [4.815, 7.385, 17.78], [4.826, 0.144, 20.229], [4.242, 8.754, 12.414], [10.171, 0.06, 18.573], [1.082, 0.967, 15.647], [8.894, 0.817, 24.498], [1.315, 6.169, 19.389], [5.046, 2.384, 20.561], [10.194, 6.063, 24.13], [7.368, 7.787, 20.895], [2.28, 4.314, 23.028], [4.945, 9.561, 24.125], [6.411, 2.565, 22.739], [1.166, 9.564, 22.743], [2.289, 1.834, 16.871], [2.179, 0.793, 20.975], [6.091, 4.31, 24.557], [10.108, 1.453, 20.003], [8.939, 2.568, 22.545], [4.943, 6.062, 24.133], [2.277, 0.815, 23.026], [3.69, 2.571, 22.547], [8.43, 2.659, 20.128], [7.532, 7.813, 23.027], [1.502, 2.53, 20.117], [1.161, 6.063, 22.736], [3.318, 7.006, 16.326], [10.315, 9.244, 16.907], [6.027, 9.027, 18.315], [6.632, 5.991, 20.143], [8.898, 4.321, 24.503], [3.693, 9.561, 22.541], [1.16, 2.564, 22.736], [7.378, 0.951, 20.913], [3.567, 2.565, 19.366], [4.252, 1.513, 16.829], [0.052, 6.785, 16.865], [1.733, 8.048, 16.94], [4.943, 7.252, 19.992], [10.193, 9.563, 24.132], [3.376, 5.882, 20.294], [0.842, 7.811, 24.553], [0.836, 0.815, 24.555], [4.942, 2.564, 24.132], [7.633, 4.33, 20.905], [0.841, 4.311, 24.553], [2.31, 4.238, 20.964], [3.65, 7.814, 24.496], [3.004, 9.712, 20.039], [10.191, 2.564, 24.13], [6.725, 9.576, 20.156], [3.219, 8.684, 18.269], [10.391, 9.903, 14.951], [6.416, 9.562, 22.733], [8.94, 6.065, 22.545], [5.651, 8.398, 15.643], [9.684, 3.069, 15.428], [8.081, 9.368, 15.689], [6.45, 2.529, 19.143], [6.435, 6.033, 18.146], [7.063, 8.693, 13.335], [0.608, 8.845, 19.315], [9.107, 6.359, 19.263], [10.49, 4.8, 18.272], [6.365, 3.1, 13.853], [0.026, 7.323, 20.541], [3.057, 5.235, 14.636], [8.724, 7.721, 17.184], [3.787, 5.607, 18.367], [1.776, 0.52, 18.471], [4.024, 9.749, 14.195], [5.082, 4.572, 20.511], [5.179, 4.167, 15.056], [6.324, 0.331, 16.738], [5.078, 3.786, 17.487], [6.372, 8.182, 10.948], [8.729, 3.468, 18.029], [1.171, 6.034, 14.321]]}, "structure_after_r2SCAN": {"cell_angstrom": [10.5, 10.5, 30.0], "elements": "Si Si O O Si O O Si O Si Si Si O O O O Si Si O O O O Si O O O O O Si O Si O O O O O Si O Si O Si O O O O O O O O O Si O Si Si Si Si O Si O O O O O Si Si O O O O O O Si O O O O O O Hf O O O O O Hf O O Hf O Hf O O Hf O O O Hf Hf O Hf Hf O O Hf O O O O Hf Hf O Hf Hf Hf O O O O Hf O O O O O O O Hf O Hf Hf O O Hf O O O O Hf Hf Hf O Hf O O O O O O O O O O Po Po Po Po Po O O Po O O La La O O O", "tags": "10011110111001011101001010100101101010011100011111101000111000010011101011221221211222222111112112122221121222212121111222111111212221212121112211111111111111111111111", "positions_angstrom": [[7.263, 8.319, 14.839], [10.06, 7.42, 6.542], [2.42, 7.739, 7.68], [3.828, 8.046, 9.979], [10.032, 2.439, 13.874], [10.334, 3.434, 9.173], [5.284, 3.504, 12.16], [6.4, 3.985, 7.088], [7.024, 0.228, 11.345], [1.742, 1.051, 12.393], [8.839, 2.727, 16.547], [7.18, 6.887, 6.235], [9.618, 8.591, 7.593], [3.144, 0.848, 13.149], [2.889, 2.609, 8.604], [0.689, 9.462, 10.081], [8.678, 4.752, 12.253], [8.681, 3.605, 9.375], [6.654, 5.325, 6.145], [9.655, 5.941, 12.639], [2.307, 5.9, 5.884], [6.117, 7.909, 5.505], [4.302, 4.714, 11.709], [0.992, 3.598, 7.078], [4.146, 4.335, 10.176], [8.722, 7.001, 5.676], [0.895, 7.667, 11.982], [6.251, 1.048, 8.652], [8.091, 9.01, 7.958], [2.98, 4.611, 12.621], [3.432, 8.661, 8.53], [1.999, 1.086, 10.787], [0.948, 2.3, 13.046], [0.709, 1.144, 8.525], [8.242, 2.074, 9.816], [4.889, 4.062, 7.657], [0.236, 6.932, 13.309], [2.571, 5.163, 8.359], [4.986, 8.916, 6.13], [0.742, 10.219, 12.609], [1.573, 0.174, 9.486], [9.051, 8.967, 11.602], [0.806, 8.001, 5.637], [0.138, 6.085, 7.302], [6.625, 2.439, 6.507], [1.493, 3.169, 18.008], [5.727, 0.546, 14.306], [7.996, 6.965, 15.382], [9.148, 3.302, 12.824], [8.487, 4.601, 10.65], [4.851, 7.804, 11.23], [2.778, 10.134, 8.523], [0.166, 9.039, 11.552], [1.266, 2.675, 8.413], [3.678, 4.028, 8.724], [6.469, 0.862, 7.027], [4.824, 6.265, 11.748], [7.434, 9.16, 11.751], [7.296, 4.988, 13.077], [7.447, 4.266, 8.287], [7.717, 10.283, 6.971], [4.834, 8.659, 7.736], [3.55, 8.438, 5.443], [7.37, 0.717, 9.809], [1.484, 5.181, 7.133], [7.299, 7.582, 7.721], [9.108, 1.257, 17.182], [8.061, 9.785, 9.364], [1.968, 9.228, 15.15], [5.354, 0.035, 6.102], [10.105, 8.187, 14.105], [2.321, 7.546, 6.065], [9.32, 1.016, 14.074], [7.294, 2.768, 16.058], [3.952, 4.406, 24.278], [6.397, 7.901, 24.325], [8.884, 9.612, 19.033], [6.717, 6.149, 22.513], [7.834, 0.901, 22.793], [2.703, 7.932, 20.696], [3.996, 6.146, 22.317], [2.627, 3.92, 15.769], [10.531, 4.035, 19.934], [9.251, 9.648, 22.316], [7.834, 4.4, 22.799], [9.205, 7.901, 24.274], [3.951, 0.902, 24.268], [2.586, 7.898, 22.795], [6.392, 0.896, 24.318], [5.085, 7.538, 17.553], [5.15, 0.247, 20.023], [4.282, 8.79, 12.387], [10.457, 0.198, 18.392], [1.162, 1.133, 15.502], [9.199, 0.903, 24.27], [1.58, 6.257, 19.229], [5.288, 2.399, 20.351], [10.499, 6.149, 23.902], [7.66, 7.859, 20.695], [2.586, 4.4, 22.799], [5.25, 9.647, 23.897], [6.716, 2.651, 22.511], [1.471, 9.65, 22.515], [2.467, 1.993, 16.641], [2.5, 0.894, 20.736], [6.396, 4.396, 24.329], [10.401, 1.56, 19.838], [9.244, 2.654, 22.317], [5.248, 6.147, 23.905], [2.582, 0.901, 22.798], [3.995, 2.657, 22.319], [8.716, 2.772, 19.924], [7.837, 7.898, 22.799], [1.769, 2.651, 19.94], [1.466, 6.148, 22.508], [3.429, 7.18, 16.167], [10.47, 9.406, 16.739], [6.421, 9.131, 18.139], [6.889, 6.088, 19.951], [9.203, 4.406, 24.275], [3.998, 9.646, 22.313], [1.465, 2.649, 22.508], [7.716, 1.023, 20.68], [3.842, 2.655, 19.134], [4.413, 1.656, 16.552], [0.326, 6.961, 16.804], [1.935, 8.3, 16.863], [5.211, 7.384, 19.799], [10.498, 9.648, 23.904], [3.66, 5.995, 20.074], [1.147, 7.897, 24.325], [1.142, 0.901, 24.326], [5.248, 2.649, 23.904], [7.899, 4.426, 20.687], [1.146, 4.397, 24.325], [2.61, 4.336, 20.741], [3.955, 7.9, 24.267], [3.329, 9.795, 19.863], [10.496, 2.65, 23.902], [7.085, 9.655, 19.972], [3.592, 8.897, 18.052], [10.5, 10.042, 14.806], [6.722, 9.648, 22.505], [9.245, 6.151, 22.316], [5.803, 8.41, 15.608], [9.855, 3.221, 15.352], [8.204, 9.472, 15.583], [6.697, 2.599, 18.953], [6.705, 6.17, 17.963], [7.113, 8.693, 13.282], [1.012, 8.936, 19.032], [9.396, 6.48, 19.073], [10.769, 4.929, 18.089], [6.441, 3.26, 13.772], [0.317, 7.48, 20.293], [3.142, 5.429, 14.565], [8.94, 7.856, 17.087], [4.034, 5.773, 18.13], [2.016, 0.608, 18.206], [4.124, 9.834, 14.114], [5.346, 4.69, 20.228], [5.287, 4.354, 14.972], [6.468, 0.487, 16.555], [5.34, 3.942, 17.395], [6.406, 8.204, 10.901], [8.946, 3.688, 17.883], [1.222, 6.074, 14.242]]}, "run_times": ["melt and quench of 2 cells with the learned potential PET-MAD, 64 runs (167 atoms): 2,121 to 5,614 s each on 4 vCPUs (AMD EPYC, Intel Xeon).", "r²SCAN relaxation, 128 runs (167 atoms): 525 to 2,650 s each on 16 vCPUs (AMD EPYC, Intel Xeon).", "HSE06 single point, 4 runs (167 atoms): 605 to 1,013 s each on 16 vCPUs (AMD EPYC)."]}